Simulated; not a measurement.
{"formula": "NH4Sn(HPO4)F", "space_group": "Pnma", "property": "lattice thermal conductivity", "of": {"temperature_K": 300}, "method": {"name": "harmonic phonons by finite displacements in r²SCAN+rVV10", "program": "Our DFT code for the forces and phonopy 4.13 for the interpolation, with our own scripts for the force constants and sums", "known_error": "In our tests of r²SCAN, 11 of 136 crystals with a measured structure had an imaginary mode, and in 7 crystals whose lowest mode was at 20i to 73i cm⁻¹, VASP's lay within 9 cm⁻¹ of it."}, "notes": ["Wavevectors q are in the reciprocal axes of the conventional cell.", "The values leave out spin–orbit coupling.", "The remaining notes are on the crystal's structure and ground state.", "The gap in r²SCAN+rVV10 is typically 20 to 30% too narrow, by our tests."], "caution": "Some of these results are doubtful; see the notes after them.", "values": {"conductivity_W_per_m_K": null}, "structure": {"cell": {"a": 6.648, "b": 5.277, "c": 14.779}, "sites": [["N", "4c", 0.2024, 0.25, 0.0011], ["H", "4c", 0.0689, 0.25, 0.0365], ["H", "4c", 0.3202, 0.25, 0.0458], ["H", "4c", 0.4541, 0.25, 0.6685], ["H", "8d", 0.2116, 0.0903, 0.9619], ["Sn", "4c", 0.1491, 0.25, 0.2993], ["P", "4c", 0.1246, 0.25, 0.6617], ["O", "4c", 0.1377, 0.25, 0.7646], ["O", "4c", 0.3444, 0.25, 0.6211], ["O", "8d", 0.0186, 0.014, 0.6233], ["F", "4c", 0.3354, 0.25, 0.4105]], "relaxed_in": "r²SCAN+rVV10", "starting_structure": "a measured one from the Crystallography Open Database"}, "ground_state": {"method": "r²SCAN+rVV10", "program": "our DFT code", "energy_above_hull_meV_per_atom": 0, "magnetic_order": "none"}, "notes_on_the_results": {"notes": ["No conductivity was calculated, since the Boltzmann equation needs every phonon to be real.", "There are imaginary modes at 8 of the 8 wavevectors that were calculated. The lowest calculated mode is 121i cm⁻¹ at q = (0, 0, 1/2). It has 72% of its kinetic energy on H and 20% on N. H moves furthest. So the crystal would distort at 0 K, unless zero-point motion prevents it. Heat can make such a structure stable, which harmonic phonons can't show."]}, "run_times": {"this_property": ["Our DFT code, r²SCAN+rVV10 single point, 203 runs: from 12 s (52 atoms, 48 k-points) to 80 s (104 atoms, 24 k-points) on 16 vCPUs, summing to 1.9 h.", "Our DFT code, r²SCAN DFPT permittivity and Born charges with their ground state (52 atoms, 24 k-points, further k-points of its own for the field's response): 49 s on 16 vCPUs (Intel Xeon).", "phonopy, phonon spectrum and thermal properties from given force constants (52 atoms): 38 s on 4 vCPUs (Intel Xeon).", "phonopy, phonon density of states from given force constants (52 atoms): 5 s on 4 vCPUs (Intel Xeon).", "Together these used 31 vCPU-hours."]}}